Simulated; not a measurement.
{"formula": "SrGa2O4", "space_group": "P2_1/c", "property": "relaxed structure and ground state", "method": {"name": "PBE0", "program": "dft", "in_general": "The crystal is relaxed with density functional theory in a plane-wave PAW code, using PBE0, a hybrid functional with a quarter of exact exchange, with spin. DFT starts from a learned potential's guess (PET-MAD or PET-OMat) where that lies near the starting structure, and from the starting structure too where the guess goes far. A few collinear magnetic orders are tried wherever a moment survives, and the relaxation keeps the starting symmetry unless such an order lowers it. All this is at 0 K, for perfectly ordered crystals, without zero-point energy, spin–orbit coupling, a Hubbard U or long-range dispersion forces. Here r²SCAN relaxes each crystal first and searches its magnetic orders. PBE0 then relaxes it again on a coarser k-mesh, and its energy is corrected to the usual mesh by the change that r²SCAN shows between the two. In HSE06, where we tested it, that leaves an error of about 2 meV per atom in an insulator, and up to 20 in a metal. Where both functionals give a crystal no moments and a gap of over 0.15 eV, and r²SCAN shows that the coarser mesh displaces its structure, that is corrected in the same way."}, "values": {"volume_Å3_per_atom": 14.46, "density_g_per_cm3": 4.78, "formation_energy_eV_per_atom": -2.345, "band_gap_eV": 5.65, "least_direct_gap_eV": 5.65, "magnetic_order": "none"}, "structure": {"cell": {"a": 8.404, "b": 9.015, "c": 10.714, "beta": 94.12}, "sites": [["Sr", "4e", 0.0018, 0.2136, 0.3696], ["Sr", "4e", 0.4653, 0.7399, 0.1486], ["Ga", "4e", 0.1784, 0.0575, 0.1396], ["Ga", "4e", 0.2202, 0.5636, 0.3693], ["Ga", "4e", 0.2947, 0.107, 0.6195], ["Ga", "4e", 0.3046, 0.5951, 0.8894], ["O", "4e", 0.0201, 0.0101, 0.8222], ["O", "4e", 0.154, 0.2443, 0.0742], ["O", "4e", 0.2184, 0.5655, 0.0411], ["O", "4e", 0.2286, 0.748, 0.2926], ["O", "4e", 0.2608, 0.5831, 0.5388], ["O", "4e", 0.2834, 0.0778, 0.2975], ["O", "4e", 0.348, 0.0615, 0.7855], ["O", "4e", 0.4902, 0.1593, 0.5665]], "relaxed_in": "PBE0", "starting_structure": "a calculated one from the Materials Project", "before_relaxation": {"space_group": "P2_1/c", "cell": {"a": 8.396, "b": 9.012, "c": 10.71, "beta": 94}, "sites": [["Sr", "4e", 0.0044, 0.2119, 0.3685], ["Sr", "4e", 0.4641, 0.7375, 0.1508], ["Ga", "4e", 0.1777, 0.056, 0.1397], ["Ga", "4e", 0.2207, 0.5647, 0.3697], ["Ga", "4e", 0.2938, 0.1075, 0.6202], ["Ga", "4e", 0.3044, 0.5945, 0.8899], ["O", "4e", 0.0214, 0.0114, 0.8202], ["O", "4e", 0.1514, 0.244, 0.0754], ["O", "4e", 0.2165, 0.5652, 0.0418], ["O", "4e", 0.2265, 0.7496, 0.2922], ["O", "4e", 0.2607, 0.5858, 0.5396], ["O", "4e", 0.2828, 0.0796, 0.2981], ["O", "4e", 0.3519, 0.0588, 0.7857], ["O", "4e", 0.49, 0.1609, 0.5663]]}}, "notes_on_the_results": {"notes": ["Relaxed SrGa₂O₄: space group P2_1/c, 56 atoms in the primitive cell, 14.46 Å³ per atom, 4.78 g/cm³", "Neighbours: Sr1 has 7 O at 2.49 to 3.08 Å [2 more O at 3.51 to 3.54 Å]. Sr2 has 8 O (6 at 2.45 to 2.79 and 2 at 3.18 to 3.27 Å) and 4 Ga at 3.27 to 3.44 Å [2 more O at 3.71 to 3.81 Å]. Ga1, Ga2, Ga3 and Ga4 have 4 O at 1.83 to 1.86 Å [GaO₄ tetrahedron, angles 101 to 122°]. O1, O5 and O8 have 2 Ga at 1.83 to 1.85 Å (118 to 133° apart) and 2 Sr (1 at 2.47 to 2.57 and 1 at 2.88 to 3.18 Å). O2 has 2 Ga at 1.83 Å (121° apart) and 1 Sr at 2.49 Å. O3, O4 and O6 have 2 Ga at 1.84 to 1.86 Å (112 to 117° apart) and 2 Sr at 2.52 to 2.82 Å. O7 has 2 Ga at 1.84 and 1.85 Å (120° apart) and 2 Sr at 2.45 and 3.27 Å. The shortest Ga–Ga distance is 3.07 Å and Sr–Sr 3.92 Å.", "Formation energy: −2.345 eV per atom, from fcc Sr (space group Fm-3m), α-Ga (space group Cmce) and O₂ molecules.", "Magnetism: no moments.", "r²SCAN had relaxed the crystal to 14.35 Å³ per atom.", "Band gap (PBE0): 5.65 eV, direct, at Γ. On this structure r²SCAN's gap is 3.84 eV, and direct."]}, "run_times": {"this_calculation": ["The learned potential PET-MAD, first guess at the structure, which DFT may not use (56 atoms): 24 s on 4 vCPUs (Intel Xeon).", "r²SCAN single point, 3 runs (56 atoms): from 15 s to 20 s (both of those: 54 k-points) on 16 vCPUs (AMD EPYC), summing to 52 s.", "r²SCAN single point (56 atoms, 4 k-points): 21 s on 4 vCPUs (AMD EPYC).", "r²SCAN relaxation (56 atoms, 12 k-points, 4 steps): 18 s on 16 vCPUs (AMD EPYC).", "PBE0 relaxation (56 atoms, 4 k-points, 5 steps): 40 s on 32 vCPUs (AMD EPYC).", "r²SCAN single point with band energies, 2 runs (56 atoms, 12 k-points): 11 s (bands at 5 k-points) and 34 s (bands at 59 k-points) on 16 vCPUs (AMD EPYC).", "PBE0 single point (56 atoms, 8 k-points): 27 s on 32 vCPUs (AMD EPYC).", "Together these used 69 vCPU-minutes."]}}